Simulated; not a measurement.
{"formula": "MnNiIr2", "space_group": "P4/mmm", "property": "magnetocrystalline anisotropy and orbital moments", "method": {"name": "r²SCAN with spin–orbit coupling, in the projected form, by second variation, summed by tetrahedra", "program": "dft", "known_error": "On 20 ferromagnetic metals in our tests, given their measured structures and orders, it had the measured easy direction for 16 and the anisotropy constant within a factor of two for 10, but another order can reverse its sign. r²SCAN has no unique form for spins that can tilt. On 60 random magnets with small cells, in the DFT code but with smearing, older PAW data and coarser k-meshes, the spin–orbit part in its multicollinear form, which we trust less, differed from the projected form's by a median of 21%, and had the other sign for 6. In the projected form, second variation came within 10% of self-consistent runs for 56 of the 58 of those that had both."}, "notes": ["With so heavy an element, second variation can be a third off a self-consistent result.", "The anisotropy is for 0 K, and includes the dipolar energy. We haven't tested the orbital moments against measurements.", "The remaining notes are on the crystal's structure and ground state.", "r²SCAN can give a metal moments that are too large, or that the real one lacks, and can choose the wrong order."], "structure": {"cell": {"a": 3.799, "c": 3.589}, "sites": [["Mn", "1a", 0, 0, 0], ["Ni", "1c", 0.5, 0.5, 0], ["Ir", "2e", 0, 0.5, 0.5]], "relaxed_in": "r²SCAN", "starting_structure": "a calculated one from the Alexandria database"}, "values": {"anisotropy_constant_MJ_per_m3": -18.9, "anisotropy_energy_meV_per_magnetic_atom": -6.1, "easy_plane_at_right_angles_to": "c", "direction_is_clear_of_the_k_point_error": true, "field_that_turns_it_out_of_the_plane_T": 65, "spin_magnetisation_T": 0.73, "orbital_moments_μB": {"spins along c": {"Mn": 0.057, "Ni": 0.01, "Ir": 0.067}, "spins along a": {"Mn": 0.09, "Ni": 0.024, "Ir": 0.099}}}, "ground_state": {"method": "r²SCAN", "program": "dft", "energy_above_hull_meV_per_atom": 40, "magnetic_order": "ferromagnetic"}, "notes_on_the_results": {"notes": ["Spin–orbit coupling is added to the collinear state by second variation. In r²SCAN the spin moments within atomic spheres are Mn 3.32, Ni 0.12, Ir −0.07 μB.", "The spins lie in the plane at right angles to c. Along c they cost 6.11 meV per magnetic atom more, so K = −18.91 MJ/m³, to within about 0.50 from the k-points and how they are summed.", "In meV per magnetic atom, the energy along a less that along c is made of −5.79 from spin–orbit coupling in second variation with smearing, −0.32 from removing the smearing and +0.00 from the dipolar fields between the atoms (without a sample's shape). Half the change in each element's spin–orbit energy is Mn +0.01, Ni +0.07, Ir −5.50. That splits what two elements cause together equally between them, and would add up to the first part if second order were exact.", "Orbital moments are means over a site's atoms, projected on orthogonalised (Löwdin) atomic orbitals, in second variation, and positive where parallel to the atom's spin.", "As a magnet it has no easy axis, and so no magnetic hardness.", "The dipolar part is summed over the spin density of the run without spin–orbit coupling. It leaves out each atom's field on itself, taking an atom to be all the points that lie nearest to it.", "In its projected form, r²SCAN sees the spin density only along the direction that is being tested, so a tilt of the spins away from that direction has no exchange field.", "The finest k-mesh has 5,488 points. The directions' energies are summed on it by tetrahedra, which have no smearing but converge more slowly with the k-mesh. The density, the spin and orbital moments and the elements' shares have a Gaussian smearing of 0.1 eV. The PAW data and the cutoff, of 627 eV, are the defaults of the DFT code."]}, "run_times": {"this_property": ["r²SCAN single point (4 atoms, 686 k-points, spin-polarised): 14 s on 4 vCPUs (Intel Xeon).", "NumPy and SciPy, dipolar sum over the spin density: 2 s on 4 vCPUs (Intel Xeon).", "r²SCAN single point with force-theorem magnetic anisotropy, continued from the converged state (4 atoms, 686 k-points, 5,488-point k-mesh for the non-self-consistent bands, spin-polarised): 1.7 min on 4 vCPUs (Intel Xeon).", "Together these used 7.8 vCPU-minutes."]}}